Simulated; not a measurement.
{"formula": "RbUO2(AsO4)", "space_group": "C2/c", "property": "refractive index and optical absorption", "method": {"name": "r²SCAN by independent particles, moved to HSE06's gap, without excitons, local fields, phonons or spin–orbit coupling", "program": "dft", "known_error": "In our tests on 54 crystals with direct gaps over 1.2 eV, it missed the refractive index measured below the gap by 3% on average, while Abbe numbers were about a quarter too high, and absorption near the edge was often only half the measured."}, "notes": ["With an empty 5f shell, the real absorption can begin far under HSE06's gap. UO₃'s begins about 1 eV under it (Wei et al., Chem. Sci. 16, 6744, 2025), and uranyl salts absorb from 2.5 eV (Skrodzki et al., Sci. Rep. 8, 11629, 2018), though our HSE06 gives UO₂F₂ a gap of 5.0 eV. If p, d or f levels of uranium form a band edge, spin–orbit coupling mixes them, which can brighten a weak or forbidden transition, though not one that parity forbids. r²SCAN misplaces the f levels of uranium, so the transitions from or to them are unreliable.", "The onsets share the error of HSE06's gap.", "Coordinates of k are in the reciprocal axes of the conventional cell.", "The remaining notes are on the crystal's structure and ground state.", "Where empty 5f levels set the gap, that in r²SCAN can be far narrower than a hybrid functional's, and we haven't tested it against measurement.", "With spin–orbit coupling a gap in r²SCAN is usually too narrow, so it needn't be nearer the real one than the gap without."], "caution": "Some of these results are doubtful; see the notes after them.", "values": {"refractive_index_at_long_wavelengths": 1.68, "electronic_permittivity": 2.82, "refractive_index_at_589_nm": 1.7, "refractive_index_at_589_nm_by_polarisation": {"along c": 1.67, "along b": 1.7, "perpendicular to the bc plane": 1.74}, "birefringence_at_long_wavelengths": 0.069, "birefringence_at_589_nm": 0.065, "abbe_number": 39, "onset_of_direct_absorption_at_1_per_μm_eV": 4.82, "onset_above_band_gap_eV": 0.33, "onset_of_direct_absorption_at_10_per_μm_eV": 5.26, "direct_absorption_at_589_nm_per_μm": 0, "efficiency_of_an_ideal_solar_cell_0.5_μm_thick_by_direct_absorption_percent": 0.0}, "structure": {"cell": {"a": 7.228, "b": 9.391, "c": 10.122, "beta": 98.66}, "sites": [["Rb", "4e", 0, 0.0504, 0.25], ["U", "4c", 0.25, 0.25, 0], ["As", "4e", 0, 0.4707, 0.25], ["O", "8f", 0.0308, 0.1576, 0.9636], ["O", "8f", 0.1386, 0.3682, 0.1695], ["O", "8f", 0.1441, 0.4274, 0.857]], "relaxed_in": "r²SCAN", "starting_structure": "a guess, made by putting other elements into another crystal's structure, and relaxing or resizing it with learned potentials"}, "ground_state": {"method": "r²SCAN", "program": "dft", "energy_above_hull_meV_per_atom": 0, "magnetic_order": "none"}, "notes_on_the_results": {"notes": ["Every transition is moved up by 1.93 eV, which makes the least direct gap 4.49 eV, as in HSE06. That is also its band gap.", "The transition across r²SCAN's least direct gap, at the zone-boundary point k = (0, 1, 0), is forbidden or nearly so: its Kane energy 2|p|²/m is under 0.01 eV. No transition at that point up to 3.0 eV higher has a mean Kane energy of 1 eV.", "Direct absorption that is under 1 per μm, but can still matter in a thick piece, begins at the least direct gap of 4.49 eV.", "The polarisations' onsets lie close together: their spread, from where one reaches 1 per μm to where all do, is 0.03 eV.", "Up to 11 eV, the mean ε₂, smoothed by 0.1 eV, has peaks of 1.8 at 5.5 eV, 1.3 at 6.6 eV and 4.2 at 9.6 eV.", "Spin–orbit coupling, which is left out, narrows the least direct gap by 0.30 eV, and may move the onsets by as much.", "A uranyl group also absorbs light from about 2.5 eV (Skrodzki et al., 2018, Sci. Rep. 8, 11629), by an excitation within the group, which a band gap leaves out."]}, "run_times": {"this_property": ["HSE06 single point with band energies (18 atoms, 30 k-points, bands at 4 k-points): 3.0 min on 16 vCPUs (Intel Xeon).", "r²SCAN single point with independent-particle optics (18 atoms, 48 k-points, 24-point k-mesh for the optics, 165 bands, k·p interpolation between the k-points): 2.0 min on 4 vCPUs (Intel Xeon).", "r²SCAN single point with independent-particle optics (18 atoms, 48 k-points, 1 k-point for the optics, 56 empty bands): 47 s on 4 vCPUs (Intel Xeon).", "Together these used 59 vCPU-minutes."]}}